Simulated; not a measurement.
{"formula": "CsKPbCl4", "space_group": "I4mm", "property": "refractive index and optical absorption", "method": {"name": "r²SCAN+rVV10 by independent particles, moved to HSE06's gap, without excitons, local fields, phonons or spin–orbit coupling", "program": "dft", "known_error": "In our tests on 54 crystals with direct gaps over 1.2 eV, it missed the refractive index measured below the gap by 3% on average, while Abbe numbers were about a quarter too high, and absorption near the edge was often only half the measured."}, "notes": ["If p, d or f levels of Pb form a band edge, spin–orbit coupling mixes them, which can shrink the spread between polarisations.", "The onsets share the error of HSE06's gap. In our tests on ten halides of Tl or Pb, HSE06 without spin–orbit coupling missed the measured gap by 0.3 eV on average, either way.", "If this is a halide perovskite, its gap with the coupling is far too narrow: in our tests by 0.5 eV with germanium, and in static cubic cells by 1.1 to 2.1 with tin and 1.5 with lead.", "Coordinates of k are in the reciprocal axes of the conventional cell.", "The remaining notes are on the crystal's structure and ground state.", "Without spin–orbit coupling, the gap in r²SCAN+rVV10 of a halide of Tl or Pb is typically about 10% too narrow.", "With spin–orbit coupling a gap in r²SCAN+rVV10 is usually too narrow, so it needn't be nearer the real one than the gap without."], "caution": "Some of these results are doubtful; see the notes after them.", "values": {"refractive_index_at_long_wavelengths": 1.77, "electronic_permittivity": 3.12, "refractive_index_at_589_nm": 1.83, "refractive_index_at_589_nm_by_polarisation": {"across c": 1.85, "along c": 1.79}, "birefringence_at_long_wavelengths": 0.033, "birefringence_at_589_nm": 0.057, "abbe_number": 16, "onset_of_direct_absorption_at_1_per_μm_eV": 3.46, "onset_above_band_gap_eV": 0.0, "onset_of_direct_absorption_at_10_per_μm_eV": 3.76, "direct_absorption_at_589_nm_per_μm": 0, "efficiency_of_an_ideal_solar_cell_0.5_μm_thick_by_direct_absorption_percent": 1.4}, "structure": {"cell": {"a": 5.559, "c": 16.591}, "sites": [["Cs", "2a", 0, 0, 0], ["K", "2a", 0, 0, 0.276], ["Pb", "2a", 0, 0, 0.6369], ["Cl", "2a", 0, 0, 0.4603], ["Cl", "2a", 0, 0, 0.8035], ["Cl", "4b", 0, 0.5, 0.1507]], "relaxed_in": "r²SCAN+rVV10", "starting_structure": "a calculated one from the Alexandria database"}, "ground_state": {"method": "r²SCAN+rVV10", "program": "dft", "energy_above_hull_meV_per_atom": 83, "magnetic_order": "none"}, "notes_on_the_results": {"notes": ["Every transition is moved up by 0.41 eV, which makes the least direct gap 3.46 eV, as in HSE06. That is also its band gap.", "The transition across r²SCAN+rVV10's least direct gap, at the zone-boundary point k = (0.5, 0.5, 0), is allowed: its Kane energy 2|p|²/m is 3.41 eV, as a mean over polarisations (5.1 across c and 0.00 along c). Another strong transition lies only 0.10 eV higher, and isn't counted.", "Some polarisation reaches 1 per μm at 3.46 eV, and at 4.46 eV all of them do, a spread of 1.00 eV. By axis, it is first reached at 3.46 eV across c and 4.46 eV along c.", "Up to 10 eV, the mean ε₂, smoothed by 0.1 eV, has peaks of 1.9 at 4.8 eV and 3.5 at 6.0 eV.", "Spin–orbit coupling, which is left out, narrows the least direct gap by 0.91 eV, and may move the onsets by as much. The Abbe number would be lower, with the edge so near to blue light. A solar cell's efficiency could be far from this one."]}, "run_times": {"this_property": ["HSE06 single point with band energies (7 atoms, 32 k-points, bands at 1 k-point): 15 s on 16 vCPUs (Intel Xeon).", "r²SCAN+rVV10 single point with independent-particle optics (7 atoms, 75 k-points, 74 bands, k·p interpolation between the k-points): 35 s on 4 vCPUs (Intel Xeon).", "r²SCAN+rVV10 single point with independent-particle optics (7 atoms, 75 k-points, 1 k-point for the optics, 18 empty bands): 32 s on 4 vCPUs (Intel Xeon).", "Together these used 8.5 vCPU-minutes."]}}